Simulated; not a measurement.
{"formula": "Zr2Ta4Sn3C3", "space_group": "C2/c", "property": "electric field gradients and quadrupole couplings", "method": {"name": "r²SCAN", "program": "dft", "known_error": "In our tests on 74 crystals, 83 quadrupole couplings of various elements lay typically 10% from the measured ones, and within 25% four times in five, though small ones can be far off."}, "notes": ["The gradients are for atoms at rest. Vzz is the tensor's principal value of largest size. A coupling is the size of eQVzz/h, for the isotope's tabulated quadrupole moment Q (Stone, IAEA, INDC(NDS)-0833, 2021). A site's number counts its element's sites in the structure's order.", "Spin–orbit coupling is left out, which can move the gradients at and beside Ta and Sn. In our tests it moved some heavy elements' by next to nothing, and Bi's in Bi₂Se₃ by over half.", "The remaining notes are on the crystal's structure and ground state.", "r²SCAN puts grey tin, the reference for Sn, about 0.1 eV per atom too far below white tin, the metal (against the real difference in Mehl et al., arXiv:2010.07168). So a metal's formation energy can be about 0.1 eV too high for each Sn atom, as our fit to measured intermetallics also finds, with a wide scatter. That changes its energy above the hull only where elemental Sn is a competing phase."], "caution": "Some of these results are doubtful; see the notes after them.", "values": {"sites": {"Zr": {"Vzz_1e21_V_per_m2": 2.25, "asymmetry": 0.85, "isotope": "91Zr", "quadrupole_coupling_size_MHz": 9.58, "highest_NQR_line_MHz": 2.6}, "Ta1": {"Vzz_1e21_V_per_m2": 8.33, "asymmetry": 0.45, "Vzz_axis": "at 52° to its shortest bond (to C)", "isotope": "181Ta", "quadrupole_coupling_size_MHz": 639, "highest_NQR_line_MHz": 134}, "Ta2": {"Vzz_1e21_V_per_m2": 8.23, "asymmetry": 0.44, "Vzz_axis": "at 54° to its shortest bond (to C)", "isotope": "181Ta", "quadrupole_coupling_size_MHz": 631, "highest_NQR_line_MHz": 132}, "Sn1": {"Vzz_1e21_V_per_m2": -24.1, "asymmetry": 0.02}, "Sn2": {"Vzz_1e21_V_per_m2": -23.3, "asymmetry": 0.02}, "C1": {"Vzz_1e21_V_per_m2": 0.6, "asymmetry": 0.17}, "C2": {"Vzz_1e21_V_per_m2": -0.3, "asymmetry": 0.58}}}, "structure": {"cell": {"a": 9.82, "b": 5.669, "c": 14.454, "beta": 103.3}, "sites": [["Zr", "8f", 0.0494, 0.0808, 0.907], ["Ta", "8f", 0.1108, 0.4108, 0.0803], ["Ta", "8f", 0.2255, 0.4203, 0.4196], ["Sn", "4e", 0, 0.5569, 0.25], ["Sn", "8f", 0.1803, 0.0951, 0.2514], ["C", "4c", 0.25, 0.25, 0], ["C", "8f", 0.0853, 0.2556, 0.5]], "relaxed_in": "r²SCAN", "starting_structure": "a calculated one from the Open Quantum Materials Database"}, "ground_state": {"method": "r²SCAN", "program": "dft", "energy_above_hull_meV_per_atom": 83, "magnetic_order": "none"}, "notes_on_the_results": {"notes": ["By Löwdin's projections, Ta1's d orbitals hold 3.99 electrons, and dxy + dx²−y² − (dxz + dyz)/2 − dz² is 0.00, with z along the axis of Vzz; Ta2's d orbitals hold 3.99 electrons, and dxy + dx²−y² − (dxz + dyz)/2 − dz² is −0.01, with z along the axis of Vzz. These counts move charge from anions to cations, so they compare only between sites with like neighbours, and to about 0.03 electron. A positive imbalance makes Vzz more positive, but uneven p orbitals, which aren't counted, often outweigh it.", "At Zr, Sn1, Sn2, C1 and C2, a coarser mesh of k-points may change the gradient by up to a quarter, or by 0.04 × 10²¹ V/m² where it is small.", "Where the asymmetry is near 1, Vzz's sign and axis say little."]}, "run_times": {"this_property": ["r²SCAN single point with electric field gradients, 2 runs (24 atoms): 23 s (484 k-points) and 32 s (243 k-points) on 16 vCPUs.", "r²SCAN single point (24 atoms, 243 k-points): 53 s on 16 vCPUs (Intel Xeon).", "Together these used 29 vCPU-minutes."]}}